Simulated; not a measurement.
{"material": "amorphous SiO₂/largely crystalline HfO₂ with an oxide layer of 75% Pr and 25% Sc", "family": "dipole layers between amorphous silica and largely crystalline hafnia", "design": {"dopant": "Pr", "codopant": "Sc", "share": 25}, "added_cations_1e14_per_cm2": {"Pr": 5.44, "Sc": 1.81}, "method": "Learned potentials made this structure. NEP89 quenched the two films, and PET-MAD relaxed them, and then, with every mass set to 25 u, melted the middle of the stack at 5000 K, held it at 3200 K for 4.5 ps, cooled it to 1400 K in 9 ps and then to 100 K, and relaxed it. r²SCAN in our DFT code at 500 eV (PAW, Γ point, dipole correction) then relaxed it for up to 12 steps, towards 0.12 eV/Å. Atoms tagged 0 stayed where the potentials put them, and those tagged 2 moved as one body. The undoped stacks' and crystalline oxides' values were calculated beforehand in our DFT code, with the same PAW files. A threshold shift is the vacuum step of a blank, which is the same stack with a layer of HfO₂, less this stack's. The learned potential is poor for open 4f shells, so it melted La in place of Pr, and only the DFT relaxation tells the two apart. There Pr is trivalent, with its 4f electrons held in the core, so their levels are left out of the gap.", "check_against_measurements": "This method missed its check: for six elements, differences between mean shifts were 0.32 V off, where 0.25 was allowed and predicting no change gives 0.44. That supports a large change's direction, and not its size. The other quantities are unchecked. No measured shift was compared for Pr. Measured with Sc alone, in other stacks: −0.05 V for a whole film of its oxide, with fixed charge taken out (Adachi et al., ECS Transactions 11(4), 157, 2007).", "limits": "There is no silicon channel, gate metal or fixed charge, and the layer was put at the interface by hand. The potentials have no explicit long-range electrostatics. PET-MAD's energies favour large dipoles more than r²SCAN's do, so it probably exaggerates differences between layers. The slab's free faces can set its gap. The melt's height is fixed by an assumed volume for each oxide, which the added thickness mostly repeats.", "note": "This is one small glass. Its step scatters from glass to glass by 0.6 to 1.2 V, depending on the layer, so only the mean of many is a prediction. A state's shares are as our DFT code divides it among the atoms, and another division would give other shares.", "caution": "Some of these results are doubtful; see the notes after them.", "zero_of_the_shifts": "The blank only adds HfO₂ to HfO₂, which should shift nothing, yet its vacuum step lies 0.26 ± 0.05 V from that of the stack with no layer, for an unknown cause. So the zero of these shifts is unsure by about that much, and those from the blank were mostly more negative than the measured ones.", "threshold_shift_of_all_cells_V": {"mean": -0.651, "standard_error": 0.072, "cells": 128, "mean_from_the_stack_with_no_layer": -0.387}, "r2SCAN": {"vacuum_step_hafnia_less_silica_eV": 0.451, "slab_gap_eV": 2.808, "highest_filled_state_shares": {"O": 0.95, "Si": 0.0, "Hf": 0.05, "Sc": 0.0, "Pr": 0.0}, "lowest_empty_state_shares": {"O": 0.44, "Si": 0.05, "Hf": 0.0, "Sc": 0.0, "Pr": 0.52}, "threshold_shift_V": -1.541, "largest_force_left_eV_per_angstrom": 0.074, "dopants": {"Pr": {"effective_coordination_number": 5.07, "oxygen_bond_angstrom": 2.382, "share_of_its_oxygens_on_Si": 0.54, "share_of_its_oxygens_on_Hf": 0.58}, "Sc": {"effective_coordination_number": 5.55, "oxygen_bond_angstrom": 2.141, "share_of_its_oxygens_on_Si": 0.17, "share_of_its_oxygens_on_Hf": 0.83}}, "Si_O_Si_bridges": 42, "oxygens_on_one_Si": 12, "O_O_bonds": 0}, "structure_from_the_learned_potentials": {"cell_angstrom": [10.5, 10.5, 30.0], "elements": "O O O Si O O Si Si O O O O O O Si O O Si Si O O O Si O O Si Si Si Si O O O Si Si O O O O O O O O O Si O Si O O O O O O Si Si Si O Si O Si O Si O O Si O Si Si O O O O O O O Hf Hf O O O Hf O O O Hf O Hf Hf O O O O Hf O Hf O O Hf O Hf O Hf O O Hf O Hf O O O O O O Hf O O O O Hf Hf Hf O O O O O Hf O Hf O O O Hf Hf Hf O O Hf O Hf O O O O O O O O Sc O O Pr O O Sc O O O Pr Pr Pr O Pr Pr O", "tags": "01010100010011000111100111110000001010000111001100110011100000001111001121211112211112222111111121111222212212222111221122211112121121122122112111111111111111111111", "positions_angstrom": [[1.491, 1.993, 9.101], [1.665, 4.38, 10.169], [9.067, 2.102, 5.595], [4.31, 8.983, 12.353], [9.126, 8.83, 7.753], [0.577, 6.164, 11.804], [10.117, 4.784, 8.477], [3.852, 3.66, 6.764], [1.049, 8.034, 7.819], [4.353, 8.453, 10.766], [8.272, 7.332, 5.752], [5.706, 0.946, 8.322], [7.348, 2.201, 10.101], [0.373, 10.093, 9.386], [5.2, 6.271, 7.379], [8.322, 10.027, 5.557], [3.523, 3.583, 8.324], [0.704, 0.993, 10.131], [3.8, 3.592, 12.149], [1.556, 1.66, 18.071], [8.391, 1.208, 12.594], [2.605, 4.09, 5.852], [10.39, 8.672, 8.755], [2.112, 0.29, 14.087], [8.319, 6.642, 11.679], [8.523, 2.23, 11.314], [8.42, 1.509, 14.296], [5.918, 2.568, 15.675], [1.323, 4.971, 6.226], [8.034, 4.657, 5.949], [4.728, 7.453, 6.373], [4.507, 6.543, 8.826], [7.152, 0.854, 9.073], [3.943, 8.838, 6.669], [2.405, 6.945, 10.158], [4.949, 4.838, 6.674], [9.629, 5.043, 10.0], [9.481, 3.463, 7.773], [6.614, 1.457, 5.876], [8.233, 0.871, 7.854], [0.058, 4.29, 5.487], [7.375, 10.136, 10.098], [5.347, 3.997, 12.298], [3.654, 7.782, 9.496], [1.112, 4.947, 7.854], [1.286, 8.006, 6.207], [9.854, 1.775, 10.533], [3.655, 2.868, 10.676], [4.82, 10.1, 6.242], [6.773, 6.34, 7.64], [4.55, 3.179, 15.088], [9.969, 7.768, 10.036], [9.26, 3.594, 6.156], [5.319, 1.043, 6.732], [2.555, 3.172, 9.532], [3.242, 8.293, 13.327], [2.646, 0.888, 12.701], [9.29, 6.03, 7.837], [9.034, 8.709, 6.128], [0.013, 8.662, 5.479], [8.076, 6.075, 6.756], [2.578, 8.879, 5.818], [1.52, 6.485, 5.729], [8.101, 0.973, 6.231], [5.86, 8.792, 12.795], [1.971, 5.684, 11.108], [9.728, 6.417, 10.931], [2.03, 6.922, 15.943], [3.565, 8.89, 8.248], [4.25, 2.17, 6.336], [3.99, 0.096, 12.235], [8.366, 3.695, 11.92], [6.93, 5.383, 23.815], [7.472, 4.132, 20.685], [4.218, 5.62, 23.915], [0.101, 6.802, 16.557], [3.017, 2.469, 13.044], [5.826, 0.325, 20.515], [0.435, 5.71, 18.29], [4.334, 1.717, 23.954], [8.242, 0.268, 23.957], [5.4, 8.749, 18.892], [5.763, 5.783, 19.061], [9.282, 8.66, 20.165], [4.241, 0.758, 18.515], [6.999, 7.31, 23.128], [1.436, 3.576, 22.346], [5.296, 7.333, 24.348], [0.016, 3.5, 23.934], [8.288, 10.407, 14.65], [10.003, 5.133, 15.701], [1.164, 10.183, 18.246], [0.094, 10.314, 20.119], [1.632, 7.09, 19.266], [8.282, 1.392, 21.607], [3.2, 6.067, 18.509], [9.592, 9.09, 23.75], [6.38, 3.742, 16.714], [4.064, 5.307, 20.138], [0.082, 8.343, 18.169], [9.216, 1.37, 19.879], [8.058, 8.068, 24.521], [8.345, 6.193, 21.984], [9.208, 5.12, 23.508], [5.725, 1.966, 22.521], [4.108, 9.824, 20.123], [2.748, 2.126, 22.872], [4.928, 5.407, 22.1], [8.302, 4.872, 18.013], [2.364, 5.032, 23.352], [3.012, 0.009, 24.114], [8.517, 9.024, 22.04], [6.42, 3.888, 22.366], [2.65, 0.842, 20.535], [3.262, 9.326, 21.868], [9.863, 3.207, 19.462], [10.291, 6.78, 23.994], [4.207, 8.947, 23.584], [8.959, 9.467, 16.299], [3.136, 2.389, 19.269], [4.665, 3.667, 24.429], [5.526, 0.028, 24.074], [8.053, 3.307, 23.413], [8.521, 7.361, 16.523], [4.905, 3.42, 19.785], [6.75, 3.896, 18.79], [10.481, 8.522, 15.251], [9.419, 1.812, 23.291], [8.179, 7.192, 19.393], [0.24, 0.362, 23.902], [2.661, 6.596, 20.982], [6.337, 0.272, 18.418], [6.862, 0.127, 22.448], [6.678, 7.458, 18.017], [2.236, 9.842, 16.562], [2.911, 7.36, 23.81], [1.721, 0.23, 22.381], [8.094, 10.1, 19.442], [1.328, 6.837, 22.603], [5.832, 8.781, 22.181], [0.332, 1.858, 21.784], [0.025, 5.002, 21.867], [0.87, 8.806, 22.717], [7.121, 9.38, 17.137], [2.493, 8.9, 19.162], [9.843, 0.365, 17.414], [1.56, 0.773, 11.477], [9.221, 5.395, 20.098], [3.174, 3.438, 17.47], [0.158, 7.202, 20.691], [3.196, 1.422, 16.077], [7.049, 2.397, 14.516], [2.477, 3.88, 20.54], [1.975, 8.772, 14.893], [3.019, 5.065, 12.186], [5.669, 1.185, 16.464], [7.489, 1.964, 18.683], [6.813, 4.786, 10.887], [3.84, 5.361, 16.39], [7.744, 5.339, 15.558], [5.914, 6.519, 16.39], [10.333, 3.331, 17.244], [7.818, 9.226, 12.114], [9.571, 2.279, 15.062]]}, "structure_after_r2SCAN": {"cell_angstrom": [10.5, 10.5, 30.0], "elements": "O O O Si O O Si Si O O O O O O Si O O Si Si O O O Si O O Si Si Si Si O O O Si Si O O O O O O O O O Si O Si O O O O O O Si Si Si O Si O Si O Si O O Si O Si Si O O O O O O O Hf Hf O O O Hf O O O Hf O Hf Hf O O O O Hf O Hf O O Hf O Hf O Hf O O Hf O Hf O O O O O O Hf O O O O Hf Hf Hf O O O O O Hf O Hf O O O Hf Hf Hf O O Hf O Hf O O O O O O O O Sc O O Pr O O Sc O O O Pr Pr Pr O Pr Pr O", "tags": "01010100010011000111100111110000001010000111001100110011100000001111001121211112211112222111111121111222212212222111221122211112121121122122112111111111111111111111", "positions_angstrom": [[1.491, 1.993, 9.101], [1.699, 4.395, 10.162], [9.067, 2.102, 5.595], [4.346, 8.969, 12.244], [9.126, 8.83, 7.753], [0.577, 6.159, 11.798], [10.117, 4.784, 8.477], [3.852, 3.66, 6.764], [1.049, 8.034, 7.819], [4.486, 8.504, 10.652], [8.272, 7.332, 5.752], [5.706, 0.946, 8.322], [7.351, 2.201, 10.101], [0.323, 10.12, 9.296], [5.2, 6.271, 7.379], [8.322, 10.027, 5.557], [3.523, 3.583, 8.324], [0.677, 0.981, 10.082], [3.743, 3.5, 12.155], [1.54, 0.976, 17.737], [8.518, 0.977, 12.452], [2.605, 4.09, 5.852], [10.39, 8.672, 8.755], [2.015, 0.057, 13.935], [8.29, 6.575, 11.605], [8.547, 2.139, 11.305], [8.511, 1.087, 14.164], [5.852, 1.961, 15.362], [1.323, 4.971, 6.226], [8.034, 4.657, 5.949], [4.728, 7.453, 6.373], [4.507, 6.543, 8.826], [7.152, 0.854, 9.073], [3.943, 8.838, 6.669], [2.452, 6.956, 10.204], [4.949, 4.838, 6.674], [9.646, 5.005, 10.002], [9.481, 3.463, 7.773], [6.614, 1.457, 5.876], [8.233, 0.871, 7.854], [0.058, 4.29, 5.487], [7.402, 10.128, 10.06], [5.285, 3.914, 12.413], [3.677, 7.789, 9.495], [1.112, 4.947, 7.854], [1.286, 8.006, 6.207], [9.872, 1.841, 10.455], [3.726, 2.88, 10.627], [4.82, 10.1, 6.242], [6.773, 6.34, 7.64], [4.487, 2.452, 14.694], [9.986, 7.751, 10.032], [9.26, 3.594, 6.156], [5.319, 1.043, 6.732], [2.565, 3.165, 9.54], [3.226, 8.127, 12.998], [2.56, 0.774, 12.621], [9.29, 6.03, 7.837], [9.034, 8.709, 6.128], [0.013, 8.662, 5.479], [8.076, 6.075, 6.756], [2.578, 8.879, 5.818], [1.52, 6.485, 5.729], [8.101, 0.973, 6.231], [5.846, 8.78, 12.793], [1.997, 5.683, 11.14], [9.734, 6.385, 10.915], [2.057, 6.368, 15.427], [3.565, 8.89, 8.248], [4.25, 2.17, 6.336], [3.968, 0.076, 12.183], [8.356, 3.556, 12.021], [6.923, 4.679, 23.404], [7.466, 3.437, 20.298], [4.211, 4.916, 23.504], [0.115, 6.197, 16.046], [2.76, 2.402, 12.853], [5.807, -0.363, 20.107], [0.506, 5.094, 17.76], [4.327, 1.014, 23.544], [8.235, -0.435, 23.546], [5.378, 8.088, 18.457], [5.817, 5.146, 18.722], [9.254, 7.971, 19.759], [4.229, 0.125, 18.116], [6.992, 6.607, 22.718], [1.429, 2.872, 21.935], [5.289, 6.629, 23.937], [0.008, 2.797, 23.523], [8.376, 9.969, 14.383], [10.098, 4.542, 15.209], [1.131, 9.522, 17.93], [0.065, 9.617, 19.766], [1.64, 6.418, 18.842], [8.291, 0.671, 21.174], [3.243, 5.439, 18.089], [9.585, 8.387, 23.339], [6.128, 3.154, 16.431], [4.089, 4.665, 19.725], [0.027, 7.727, 17.713], [9.191, 0.706, 19.411], [8.051, 7.365, 24.111], [8.338, 5.489, 21.573], [9.201, 4.416, 23.098], [5.718, 1.263, 22.111], [4.102, 9.152, 19.713], [2.741, 1.423, 22.462], [4.921, 4.703, 21.689], [8.318, 4.128, 17.539], [2.357, 4.329, 22.941], [3.006, -0.694, 23.703], [8.51, 8.32, 21.629], [6.413, 3.185, 21.956], [2.632, 0.164, 20.117], [3.266, 8.646, 21.454], [9.846, 2.566, 19.088], [10.284, 6.076, 23.584], [4.2, 8.243, 23.173], [8.982, 8.831, 16.032], [3.087, 1.74, 18.916], [4.658, 2.964, 24.018], [5.519, -0.676, 23.664], [8.046, 2.603, 23.002], [8.534, 6.706, 16.104], [4.862, 2.778, 19.279], [6.748, 3.23, 18.413], [10.435, 7.986, 14.816], [9.412, 1.108, 22.88], [8.194, 6.486, 18.957], [0.233, -0.341, 23.491], [2.651, 5.916, 20.552], [6.32, -0.405, 18.013], [6.855, -0.577, 22.038], [6.674, 6.796, 17.595], [2.204, 9.191, 16.248], [2.904, 6.657, 23.399], [1.714, -0.473, 21.97], [8.057, 9.379, 19.018], [1.32, 6.134, 22.192], [5.825, 8.078, 21.77], [0.338, 1.17, 21.384], [0.022, 4.312, 21.458], [0.862, 8.103, 22.307], [7.1, 8.722, 16.693], [2.467, 8.222, 18.78], [9.784, -0.242, 17.164], [1.508, 0.591, 11.382], [9.204, 4.723, 19.771], [2.909, 2.841, 17.057], [0.135, 6.488, 20.237], [3.229, 0.75, 15.888], [7.131, 1.975, 14.348], [2.472, 3.226, 20.148], [1.925, 8.272, 14.554], [3.007, 5.005, 12.21], [5.696, 0.533, 16.074], [7.437, 1.292, 18.314], [6.788, 4.653, 10.985], [3.821, 4.741, 15.97], [7.803, 4.544, 15.303], [5.896, 5.845, 16.008], [10.624, 2.844, 16.934], [7.842, 9.085, 12.074], [9.637, 1.833, 14.952]]}, "notes_on_the_results": {"known_limit": "Where our DFT code holds a lanthanide's 4f shell in the core, it uses pslibrary's PAW files with an added f projector. That projector was set by agreement with VASP, so a repeat in VASP isn't wholly independent. "}, "run_times": ["melt and quench of 2 cells with the learned potential PET-MAD, 64 runs (164 atoms): 2,229 to 6,141 s each on 4 vCPUs (AMD EPYC, Intel Xeon).", "r²SCAN relaxation in our DFT code, 128 runs (164 atoms): 141 to 1,591 s each on 16 vCPUs (AMD EPYC, Intel Xeon).", "HSE06 single point in our DFT code, 4 runs (164 atoms): 401 to 1,098 s each on 16 vCPUs (AMD EPYC, Intel Xeon)."]}